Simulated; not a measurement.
{"formula": "Fe6NiRh", "space_group": "Cmmm", "property": "Bader charges", "method": {"name": "r²SCAN, with Bader's analysis of the density", "program": "our DFT code", "known_error": "In our tests on over 100 crystals, our DFT code's and VASP's mean charges of an element differed by 0.01 e in the median, and by about 0.3 e at most, in perchlorates, where our DFT code's match a calculation with all the electrons."}, "notes": ["Sites are numbered by element in the order of the structure's list, and are given only where an element's atoms differ by 0.05 e or more.", "A Bader charge is not an oxidation state: in a salt it's usually smaller, and in an alloy it also counts how the atoms share the space.", "Our own script averages the atoms' charges, and gives any maximum of the density on a bond between two like atoms of a non-metal or metalloid to those atoms.", "Electrons between the atoms, as in an electride, count as an atom's unless the density has a maximum there.", "The remaining notes are on the crystal's structure and ground state.", "r²SCAN puts the magnetic metals Cr, Fe and Co too low in energy beside many of their compounds, so one that has been made can seem unstable, most of all where that element is among its competing phases.", "r²SCAN can give a metal moments that are too large, or that the real one lacks, and can choose the wrong order."], "caution": "The crystal's structure or ground state is in some doubt; see the notes after the results.", "structure": {"cell": {"a": 5.74, "b": 8.237, "c": 4.107}, "sites": [["Fe", "4e", 0.25, 0.25, 0], ["Fe", "4h", 0.2449, 0, 0.5], ["Fe", "4j", 0, 0.2484, 0.5], ["Ni", "2a", 0, 0, 0], ["Rh", "2b", 0.5, 0, 0]], "relaxed_in": "r²SCAN", "starting_structure": "a calculated one from the Alexandria database"}, "values": {"mean_charges_e": {"Fe": 0.21, "Ni": -0.36, "Rh": -0.89}, "charges_of_unlike_sites_e": {"Fe1": 0.29, "Fe2": 0.29, "Fe3": 0.04}, "mean_basin_volumes_Å3": {"Fe": 11.4, "Ni": 12.5, "Rh": 16.4}}, "ground_state": {"method": "r²SCAN", "program": "our DFT code", "energy_above_hull_meV_per_atom": 26, "magnetic_order": "ferromagnetic"}, "notes_on_the_results": {"notes": ["The remaining notes are on the crystal's structure and ground state.", "The ground state leaves out spin–orbit coupling, which is strong on Rh, and can change or remove the moments, and with them the order and any gap."]}, "run_times": {"this_property": ["Our DFT code, r²SCAN single point with Bader charges (8 atoms, 864 k-points, spin-polarised): 37 s on 16 vCPUs (AMD EPYC)."]}}